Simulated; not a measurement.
{"formula": "Sc2O2S", "space_group": "P6_3/mmc", "property": "point defect", "of": {"defect": "interstitial O"}, "method": {"name": "r²SCAN supercell at one k-point, searched from several starting structures in PBEsol, corrected for its size, and set against HSE06's band edges", "program": "VASP 6.6.1, with our DFT code for the band edges and the permittivity, and pydefect 0.10.1 for the correction", "known_error": "This sort of defect wasn't checked systematically, but donors' levels deeper than 0.1 eV were 0.4 eV from measured ones on average, and anion vacancies' 0.6 eV; formation energies were 0.5 eV off for Schottky and Frenkel pairs, nearly all in halides, and a like calculation of neutral oxygen vacancies was 0.8 eV off."}, "notes": ["Charges from +2 to −2 were calculated, in a supercell of 90 atoms whose images lie 10.6 Å apart. There, at one mean-value k-point, away from Γ, VASP relaxed 16 defect structures with PBEsol, and then, with r²SCAN, the best at each charge that the defect held. A relaxation stops, often at its first step in the second functional, once it is predicted to gain under 4 meV more in the first or 8 meV in the second, and that gain is counted. One that runs out of steps may have up to 50 meV left. The size correction (after Kumagai and Oba) uses a static permittivity of 15.2 to 19.6 by axis.", "Only its likeliest places were calculated, so a lower one may have been missed. Only the nearest neighbours are listed, so longer bonds may be left out. HSE06 often makes so wide a gap too narrow, by a few tenths of an eV or, in the widest, by over 2 eV, so levels may lie further from one edge or both than is given, and one just inside the true gap may be missed. The edges' error also passes into the formation energies of charged states, and of those with a shallow or localised carrier.", "The remaining notes are on the crystal's structure and ground state.", "The gap in r²SCAN is typically 20 to 30% too narrow, by our tests."], "caution": "Some of these results are doubtful; see the notes after them.", "structure": {"cell": {"a": 3.528, "c": 12.543}, "sites": [["Sc", "4f", "1/3", "2/3", 0.1065], ["O", "4f", "1/3", "2/3", 0.5652], ["S", "2b", 0, 0, 0.25]], "relaxed_in": "r²SCAN", "starting_structure": "a measured one from the Crystallography Open Database"}, "values": {"host_band_gap_eV": 3.18, "stable_charges": [0, -2], "further_charges_may_be_stable": true, "transition_levels": [{"charges": "0/-2", "above_valence_band_eV": 1.32, "below_conduction_band_eV": 1.87}], "formation_energy_with_fermi_level_at_valence_band_top_eV": {"0": 2.38, "-2": 5.02}, "formation_energy_with_fermi_level_in_mid_gap_eV": 1.83, "growth_for_these_energies": {"favours_the_defect": "most", "chemical_potentials_from_elements_at_0_K_eV": {"O": -2.6}, "in_equilibrium_with": ["elemental S", "solid Sc₂O₃ from the Materials Project"]}, "opposite_growth": {"chemical_potentials_from_elements_at_0_K_eV": {"O": -5.53}, "in_equilibrium_with": ["solid Sc₂O₃ from the Materials Project", "solid Sc₅S₆ from Alexandria"], "adds_to_formation_energy_eV": 2.93}}, "ground_state": {"method": "r²SCAN", "program": "our DFT code", "energy_above_hull_meV_per_atom": 0, "magnetic_order": "none"}, "notes_on_the_results": {"notes": ["Aligned by the mean electrostatic potential, HSE06's valence-band top lies 0.35 eV below r²SCAN's, and its conduction-band bottom 0.47 eV above r²SCAN's, whose gap is 2.36 eV with the supercell's settings. Unless it is said below, a deep level stays put while those edges move, so its depth changes by that edge's shift.", "The level (0/−2) takes more than one electron at once (negative U), and there the charge −1 lies 1.02 eV higher with its hole self-trapped (and its self-interaction taken out).", "At a charge of −2, it has 6 Sc at 2.28 Å and 6 O at 2.38 Å. At a charge of 0, it has 1 S at 1.61 Å.", "From its element at 0 K, whatever else that would form, it costs 2.60 eV less.", "At a charge of +1, r²SCAN's own state would be stable. It is left out, since this method can't put a further hole's energy on the same footing as the trapped first one's, so the defect may well turn positive.", "These further numbers aren't settled. A state at a charge of +1 isn't counted, since this method can't put a further, loosely held hole on the same footing as the trapped first one. If it is counted, then by r²SCAN's own states, at +2, +1, 0 and −2, without the trapped one, (+1/0) lies 0.40 eV above the valence-band top. The distortion that traps the hole costs 0.87 eV, so that its light would peak at 2.02 eV.", "With the Fermi level at the valence-band top, the formation energy is 4.72 eV at a charge of −1. By these runs that charge is never stable.", "O₂ is taken as no richer than at 1000 K and 1 bar, and all else is at 0 K. With the Fermi level less than 0.68 eV below the conduction-band bottom its energy is below zero, so it would form until it had pushed the Fermi level back."]}, "run_times": {"this_property": ["Our DFT code, r²SCAN single point (10 atoms, 98 k-points): 7 s on 4 vCPUs (AMD EPYC).", "Our DFT code, HSE06 single point with band energies (10 atoms, 98 k-points, bands at 1 k-point): 37 s on 16 vCPUs (AMD EPYC).", "Our DFT code, r²SCAN single point with band energies (10 atoms, 192 k-points, bands at 4 k-points): 7 s on 4 vCPUs (AMD EPYC).", "Our DFT code, r²SCAN DFPT Γ-point phonons, permittivity and Born charges with their ground state (10 atoms, 98 k-points, further k-points of its own for the field's response): 21 s on 16 vCPUs (AMD EPYC).", "pydefect, finite-size charge corrections, 18 runs: 2 to 4 s each on 4 vCPUs (AMD EPYC), summing to 40 s.", "Its runs, timed or not, include those on the perfect crystal, and any on an element, but not those behind its hull of competing phases."]}}